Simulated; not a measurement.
{"material": "amorphous As₃₉Se₅₅S₆", "nominal_atomic_percent": {"As": 39.0, "S": 6.0, "Se": 55.0}, "how_its_cells_were_made": "A learned potential (a NEP) cooled 6 melts of about 100 atoms (starting temperature 1200 K) at 0.7 K/ps, under 0.3 GPa, and another, PET-MAD, annealed them. VASP, in r²SCAN+rVV10 without spin, then relaxed each glass's atoms and volume at 0 K. The melts were cooled under a load, which was chosen to bring six trial glasses near their measured densities. So fast a quench leaves more disorder than a real glass has, and the composition may really crystallise or unmix.", "cells": 6, "density": {"method": "The volume that VASP's r²SCAN+rVV10 gave after the learned potential's quench.", "known_error": "It was about 4% under the measured density in 32 chalcogenide glasses and films.", "g_per_cm3": 4.3}, "thermal_conductivity": {"method": "Calculated by the harmonic theory of Allen and Feldman, in r²SCAN+rVV10 without spin, by our plane-wave PAW DFT code. That relaxed each cell's atoms again at its volume, to 0.003 eV/Å, and found its force constants by perturbation theory, at 300 eV and Γ. They were interpolated to 4×4×4 wavevectors, with the long-ranged forces of the Born charges. Those forces are left out in cell 1, where the filled and empty levels at that k-point, which may be a defect's, lie within 0.5 eV, and the levels there are smeared by 0.05 eV. A mode's diffusivity sums its couplings to the others by the heat flux, and we gave that sum's delta function a Gaussian's standard deviation of 0.38 to 0.41 meV, which is four spacings of the lower half of the modes. The modes have Bose–Einstein statistics, and the structure is frozen at every temperature. Anharmonicity, the long free paths of sound waves, any electrons' heat and a film's interfaces are left out.", "known_error": "It usually reads low, and it failed its check on changes. For about 35 chalcogenide glasses and films at room temperature, it gave a median of about 0.75 of the measured value, and 0.6 to 1.15 for eight in ten. Most bulk selenides read about 0.7, as did Ge₂Sb₂Te₅, the best-measured film, while one laboratory's films and two Te-rich glasses mostly read high. It followed the changes among bulk Ge–Ga–Se glasses, but among like tellurides it did worse than assuming none. Other temperatures are unchecked, and many such glasses soften or crystallise below 600 K.", "numerical_tests": "In tests on about ten chalcogenide cells, another k-point moved the value at 300 K by up to 4%, and the recommended 500 eV by about 1% at most. Leaving out the Born charges' forces lowered it by 2 to 6%. VASP's force constants, with our own sum, gave 7% more in one cell. Twice the atoms moved GeSe₂'s by −1 ± 3%.", "cautions": ["Some of these results are doubtful; see the notes after them."], "at_300_k_w_per_m_k": 0.155, "its_standard_error_over_the_cells": 0.004, "by_cell_at_300_k_w_per_m_k": {"1": 0.161, "2": 0.152, "3": 0.161, "4": 0.142, "5": 0.148, "6": 0.165}, "thermal_diffusivity_at_300_k_mm2_per_s": 0.114, "by_temperature_w_per_m_k": {"100 K": 0.138, "150 K": 0.147, "200 K": 0.151, "250 K": 0.154, "300 K": 0.155, "400 K": 0.156, "500 K": 0.157, "600 K": 0.157}, "notes_on_the_results": {"cautions": ["In cells 1 and 4, some interpolated modes away from Γ are imaginary, and are left out."]}}, "minimum_thermal_conductivity": {"method": "Cahill and Pohl's formula, for comparison, with the speeds of sound from Voigt's averages of VASP's r²SCAN+rVV10 elastic constants. For those a learned potential proposed how the ions follow a strain.", "known_error": "It reads high. For about 35 chalcogenides, the value at 300 K was a median 1.3 times the measured one, and 1.1 to 2.1 for eight in ten. Such cells' Young's moduli average about 14% under the measured ones, so the speeds are probably a little low.", "longitudinal_and_transverse_speeds_km_per_s": [2.21, 1.16], "at_300_k_w_per_m_k": 0.26, "at_high_temperature_w_per_m_k": 0.27}, "thermodynamics": {"method": "Our harmonic sums over the same r²SCAN+rVV10 modes of our DFT code, at constant volume.", "known_error": "They weren't checked against measurements. They leave out anharmonicity, expansion, the glass transition and the configurational entropy.", "heat_capacity_j_per_g_k": {"100 K": 0.23, "150 K": 0.275, "200 K": 0.298, "250 K": 0.31, "300 K": 0.317, "400 K": 0.324, "500 K": 0.328, "600 K": 0.33}, "vibrational_entropy_at_300_k_j_per_k_and_mole_of_atoms": 41.2, "zero_point_energy_mev_per_atom": 27.1}, "vibrations": {"method": "Our sums over the same harmonic r²SCAN+rVV10 modes and Allen–Feldman diffusivities of our DFT code, with the cells pooled. A participation ratio is 1 where all atoms share a mode's energy equally.", "known_error": "They weren't checked against measurements. In four cells of various glasses, VASP's wavenumbers agreed within about 5 cm⁻¹ (root mean square). So small a cell describes the lowest band poorly, and overstates a localised mode's participation ratio.", "columns": ["per cent of the modes", "their mean diffusivity in mm²/s", "per cent of the conductivity at 300 K", "their mean participation ratio at Γ", "per cent of the infrared intensity at Γ, by the Born charges of cells 2, 3, 4, 5 and 6"], "by_wavenumber_per_cm": {"0 to 20": [2.9, 0.431, 11.7, 0.39, 0.2], "20 to 40": [9.1, 0.274, 23.0, 0.47, 1.0], "40 to 60": [10.7, 0.201, 19.9, 0.47, 1.7], "60 to 80": [9.8, 0.155, 14.0, 0.46, 2.3], "80 to 100": [9.4, 0.119, 10.2, 0.43, 2.2], "100 to 120": [8.3, 0.09, 6.7, 0.36, 2.5], "120 to 140": [6.2, 0.05, 2.8, 0.27, 3.0], "140 to 160": [2.9, 0.014, 0.4, 0.1, 0.9], "160 to 180": [1.5, 0.009, 0.1, 0.06, 1.8], "180 to 200": [2.1, 0.024, 0.4, 0.09, 14.1], "200 to 220": [6.3, 0.048, 2.6, 0.21, 24.0], "220 to 240": [9.1, 0.048, 3.6, 0.26, 16.2], "240 to 260": [9.8, 0.034, 2.7, 0.24, 8.7], "260 to 280": [7.3, 0.028, 1.6, 0.18, 5.6], "280 to 300": [1.0, 0.009, 0.1, 0.05, 3.6], "300 to 320": [0.5, 0.006, 0.0, 0.03, 2.5], "320 to 340": [1.0, 0.008, 0.1, 0.03, 5.6], "340 to 360": [1.1, 0.002, 0.0, 0.02, 2.8], "360 to 380": [0.8, 0.001, 0.0, 0.02, 1.3], "380 to 400": [0.2, 0.0, 0.0, 0.02, 0.1]}}, "dielectric_response": {"method": "Perturbation theory in r²SCAN+rVV10 by our DFT code, on one shifted k-point, with the ions' part from the harmonic modes at Γ. One soft mode can dominate that part in a cell, so these are medians over cells 2, 3, 4, 5 and 6.", "known_error": "These weren't checked against measurements, and defect levels in a quenched cell's gap can inflate them. In 99 chalcogenide cells the electronic constant was a median 6% above that of a method in VASP, and the static one 9%. In cells 4 and 5, the program warned that the k-points may be too few for this response.", "electronic_dielectric_constant": 8.25, "static_dielectric_constant": 12.1, "mean_born_charges_e": {"As": 1.74, "S": -1.57, "Se": -1.07}}, "run_times": ["r²SCAN+rVV10 relaxation, perturbation theory and Allen–Feldman sums in our DFT code (98 atoms): 983 s on 16 vCPUs (AMD EPYC).", "r²SCAN+rVV10 relaxation, perturbation theory with a field and Allen–Feldman sums in our DFT code, 5 runs (98 to 102 atoms): 997 to 1,153 s each on 16 vCPUs (AMD EPYC)."]}